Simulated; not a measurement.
{"series": "Ni(tmeda)Cl2* → Ni(CH3N(CH3)CH2CHN(CH3)CH3)Cl2* + H* (tmeda is tetramethylethylenediamine, C6H16N2), on the clean faces of conductors", "what_changes": "the face", "about": "These values are gathered from the members' own records, and the series may have further members that aren't given here. A pair of members is compared in the methods that have both. The methods disagree on it if two put it in opposite orders, each by more than any stated margin, and it's otherwise too close to tell if one is within that margin. Signs are counted likewise. A percentage is null where the mean size is within the margin. Agreement between methods doesn't show that they're right.", "quantities": [{"quantity": "the reaction's energy, in eV", "methods_and_checks": ["Plane-wave PAW DFT. rev-vdW-DF2 made the structures and vibrations, from starts that learned potentials proposed, and r²SCAN+rVV10, optB88-vdW and RPBE are single points on those structures. optB88-vdW is close kin to rev-vdW-DF2, so their agreement shows little, and RPBE has no dispersion, so it binds large fragments too weakly. A star marks what is adsorbed. Each fragment is alone in its cell on a clean face, where a film that grows is crowded and rough. Energies are electronic, with no zero-point energy unless they say so. Against 9 binding energies of H, O and small molecules on Ru, Rh and Ir, derived from measurements, the mean absolute error was 0.33 eV (29% of the mean size) in rev-vdW-DF2, 0.49 (43%) in r²SCAN+rVV10, 0.33 (29%) in optB88-vdW and 0.29 (25%) in RPBE. In rev-vdW-DF2, all of them were too strong. RPBE's error is mostly that of NH₃ and two alkanes, which it binds too weakly or not at all. In rev-vdW-DF2, 7 differences between them of over 0.2 eV (0.61 on average) were 25% off, and 100% had the right sign. So rev-vdW-DF2 missed our pass mark (0.2 eV and 25%, with differences under 50% off and 85% right in sign). Trends between faces are barely tested. No measured case had a halogen, a precursor or a large ligand, or was on Mo or a compound. In all 26 whole reactions that were checked against tabulated enthalpies (of metal halides, carbonyls and RuO₄), all four methods put the way from the gaseous precursor to the film too far uphill, by a mean 1.6 to 1.9 eV a molecule (47% to 57% of the mean size). Their spread doesn't show this error, and how it's shared among the steps is unknown."], "members": [{"member": "Ni(111)", "note": "Ni(tmeda)Cl2* is taken as it lands from the gas, with no full bond from its Ni to the slab. A form with one may be much lower, and may be the one in which it lands on another face.", "rev-vdW-DF2": -0.78, "r²SCAN+rVV10": -0.71, "optB88-vdW": -0.66}, {"member": "NiAl(100)", "rev-vdW-DF2": -0.35, "r²SCAN+rVV10": -0.36, "optB88-vdW": -0.4}, {"member": "NiAl(110)", "note": "Ni(tmeda)Cl2* is taken as it lands from the gas, with no full bond from its Ni to the slab. A form with one may be much lower, and may be the one in which it lands on another face.", "rev-vdW-DF2": -0.48, "r²SCAN+rVV10": -0.16, "optB88-vdW": -0.42}, {"member": "NiSi(010)", "rev-vdW-DF2": -0.13, "r²SCAN+rVV10": -0.44, "optB88-vdW": -0.03}, {"member": "NiSi₂(111)", "note": "Ni(tmeda)Cl2* is taken as it lands from the gas, with no full bond from its Ni to the slab. A form with one may be much lower, and may be the one in which it lands on another face.", "rev-vdW-DF2": 0.71, "r²SCAN+rVV10": 0.55, "optB88-vdW": 0.71}, {"member": "δ-Ni₂Si(100)", "note": "Ni(tmeda)Cl2* is taken as it lands from the gas, with no full bond from its Ni to the slab. A form with one may be much lower, and may be the one in which it lands on another face.", "rev-vdW-DF2": -0.89, "r²SCAN+rVV10": -0.89, "optB88-vdW": -0.69}]}, {"quantity": "the barrier, as the rise from the reactants to the highest of them, the top and the products, in eV"}]}